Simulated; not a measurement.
{"series": "Ions by the loss of X from As(O)X3, in the gas", "what_changes": "the ligand X", "about": "These values are gathered from the members' own records, and the series may have further members that aren't given here. A pair of members is compared in the methods that have both. The methods disagree on it if two put it in opposite orders, each by more than any stated margin, and it's otherwise too close to tell if one is within that margin. Signs are counted likewise. A percentage is null where the mean size is within the margin. Agreement between methods doesn't show that they're right.", "quantities": [{"quantity": "the threshold at 0 K of dissociative attachment, with the electron on what is lost, in eV", "methods_and_checks": ["A threshold is the least energy that an electron has to bring for the parts at rest, with no barrier or resonance calculated, and a negative one means that the step gives out energy. Single points in PySCF, in a triple-zeta basis with diffuse functions (quadruple zeta for CCSD(T)), on ωB97X-D3(BJ) structures, with a shared spin–orbit shift and, unless the value is vertical, zero-point energy. A member may never have been made. Each ion has the lowest form that any start reached. Other isomers weren't searched for, and may lie lower. Thresholds of attachment aren't checked against measurements."], "members": [{"member": "e⁻ + AsOF3 → AsOF2 + F⁻ (X = F)", "ωB97M-V": 0.91, "PBE0-D3(BJ)": 0.92, "r²SCAN-D4": 0.92, "B2GP-PLYP-D3(BJ)": 1.13, "CCSD(T)": 1.26}, {"member": "e⁻ + AsOCl3 → AsOCl2 + Cl⁻ (X = Cl)", "ωB97M-V": -0.77, "PBE0-D3(BJ)": -0.73, "r²SCAN-D4": -0.83, "B2GP-PLYP-D3(BJ)": -0.56, "CCSD(T)": -0.58}, {"member": "e⁻ + AsOBr3 → AsOBr2 + Br⁻ (X = Br)", "ωB97M-V": -1.14, "PBE0-D3(BJ)": -1.07, "r²SCAN-D4": -1.18, "B2GP-PLYP-D3(BJ)": -0.91, "CCSD(T)": -1.0}], "agreement": {"margin": 0.05, "all methods": {"on_each_member's_sign": {"agree": 3, "disagree": 0}, "on_each_pair's_order": {"agree": 3, "disagree": 0}}, "PBE0-D3(BJ) against ωB97M-V": {"on_each_member's_sign": {"agree": 3, "disagree": 0}, "on_each_pair's_order": {"agree": 3, "disagree": 0}, "mean_difference": 0.04, "mean_absolute_difference_as_percent_of_the_mean_size": 4.3, "mean_absolute_difference_in_changes_between_members_as_percent_of_their_mean_size": 2.9}, "r²SCAN-D4 against ωB97M-V": {"on_each_member's_sign": {"agree": 3, "disagree": 0}, "on_each_pair's_order": {"agree": 3, "disagree": 0}, "mean_difference": -0.03, "mean_absolute_difference_as_percent_of_the_mean_size": 3.9, "mean_absolute_difference_in_changes_between_members_as_percent_of_their_mean_size": 3.4}, "B2GP-PLYP-D3(BJ) against ωB97M-V": {"on_each_member's_sign": {"agree": 3, "disagree": 0}, "on_each_pair's_order": {"agree": 3, "disagree": 0}, "mean_difference": 0.22, "mean_absolute_difference_as_percent_of_the_mean_size": 23.4, "mean_absolute_difference_in_changes_between_members_as_percent_of_their_mean_size": 1.0}, "CCSD(T) against ωB97M-V": {"on_each_member's_sign": {"agree": 3, "disagree": 0}, "on_each_pair's_order": {"agree": 3, "disagree": 0}, "mean_difference": 0.227, "mean_absolute_difference_as_percent_of_the_mean_size": 24.1, "mean_absolute_difference_in_changes_between_members_as_percent_of_their_mean_size": 10.2}}}, {"quantity": "the threshold at 0 K of dissociative ionisation, in eV", "methods_and_checks": ["A threshold is the least energy that an electron has to bring for the parts at rest, with no barrier or resonance calculated, and a negative one means that the step gives out energy. Single points in PySCF, in a triple-zeta basis with diffuse functions (quadruple zeta for CCSD(T)), on ωB97X-D3(BJ) structures, with a shared spin–orbit shift and, unless the value is vertical, zero-point energy. A member may never have been made. Each ion has the lowest form that any start reached. Other isomers weren't searched for, and may lie lower. The check that follows covers only the members that are marked as within it. On 16 measured thresholds of dissociative ionisation (of halomethanes, three hydrides and three carbonyls), ωB97M-V is off by a mean of 0.25 eV (2.1%), which passes the limit of 3% that was set beforehand, as do its trends."], "members": [{"member": "e⁻ + AsOF3 → AsOF2⁺ + F + 2 e⁻ (X = F)", "ωB97M-V": 15.28, "PBE0-D3(BJ)": 15.2, "r²SCAN-D4": 15.24, "B2GP-PLYP-D3(BJ)": 15.2, "CCSD(T)": 15.31}, {"member": "e⁻ + AsOCl3 → AsOCl2⁺ + Cl + 2 e⁻ (X = Cl)", "ωB97M-V": 12.43, "PBE0-D3(BJ)": 12.45, "r²SCAN-D4": 12.41, "B2GP-PLYP-D3(BJ)": 12.31, "CCSD(T)": 12.35}, {"member": "e⁻ + AsOBr3 → AsOBr2⁺ (rearranged) + Br + 2 e⁻ (X = Br)", "note": "AsOBr2⁺ has 1 new O–Br contact at a bonding distance (1.82 Å). So this value isn't comparable with an intact ion's.", "ωB97M-V": 10.99, "PBE0-D3(BJ)": 11.31, "r²SCAN-D4": 11.38, "B2GP-PLYP-D3(BJ)": 11.22, "CCSD(T)": 11.25}], "agreement": {"margin": 0.05, "all methods": {"on_each_member's_sign": {"agree": 3, "disagree": 0}, "on_each_pair's_order": {"agree": 3, "disagree": 0}}, "PBE0-D3(BJ) against ωB97M-V": {"on_each_member's_sign": {"agree": 3, "disagree": 0}, "on_each_pair's_order": {"agree": 3, "disagree": 0}, "mean_difference": 0.0867, "mean_absolute_difference_as_percent_of_the_mean_size": 1.1, "mean_absolute_difference_in_changes_between_members_as_percent_of_their_mean_size": 9.3}, "r²SCAN-D4 against ωB97M-V": {"on_each_member's_sign": {"agree": 3, "disagree": 0}, "on_each_pair's_order": {"agree": 3, "disagree": 0}, "mean_difference": 0.11, "mean_absolute_difference_as_percent_of_the_mean_size": 1.2, "mean_absolute_difference_in_changes_between_members_as_percent_of_their_mean_size": 10.0}, "B2GP-PLYP-D3(BJ) against ωB97M-V": {"on_each_member's_sign": {"agree": 3, "disagree": 0}, "on_each_pair's_order": {"agree": 3, "disagree": 0}, "mean_difference": 0.01, "mean_absolute_difference_as_percent_of_the_mean_size": 1.1, "mean_absolute_difference_in_changes_between_members_as_percent_of_their_mean_size": 8.2}, "CCSD(T) against ωB97M-V": {"on_each_member's_sign": {"agree": 3, "disagree": 0}, "on_each_pair's_order": {"agree": 3, "disagree": 0}, "mean_difference": 0.07, "mean_absolute_difference_as_percent_of_the_mean_size": 1.0, "mean_absolute_difference_in_changes_between_members_as_percent_of_their_mean_size": 7.9}}}, {"quantity": "the threshold at 0 K of dissociative attachment, with the electron on what remains, in eV", "methods_and_checks": ["A threshold is the least energy that an electron has to bring for the parts at rest, with no barrier or resonance calculated, and a negative one means that the step gives out energy. Single points in PySCF, in a triple-zeta basis with diffuse functions (quadruple zeta for CCSD(T)), on ωB97X-D3(BJ) structures, with a shared spin–orbit shift and, unless the value is vertical, zero-point energy. A member may never have been made. Each ion has the lowest form that any start reached. Other isomers weren't searched for, and may lie lower. Thresholds of attachment aren't checked against measurements."], "members": [{"member": "e⁻ + AsOF3 → AsOF2⁻ + F (X = F)", "ωB97M-V": 0.16, "PBE0-D3(BJ)": 0.22, "r²SCAN-D4": 0.34, "B2GP-PLYP-D3(BJ)": 0.24, "CCSD(T)": 0.47}, {"member": "e⁻ + AsOCl3 → AsOCl2⁻ + Cl (X = Cl)", "ωB97M-V": -1.43, "PBE0-D3(BJ)": -1.3, "r²SCAN-D4": -1.33, "B2GP-PLYP-D3(BJ)": -1.43, "CCSD(T)": -1.32}, {"member": "e⁻ + AsOBr3 → AsOBr2⁻ + Br (X = Br)", "ωB97M-V": -2.14, "PBE0-D3(BJ)": -1.89, "r²SCAN-D4": -1.93, "B2GP-PLYP-D3(BJ)": -2.01, "CCSD(T)": -2.0}], "agreement": {"margin": 0.05, "all methods": {"on_each_member's_sign": {"agree": 3, "disagree": 0}, "on_each_pair's_order": {"agree": 3, "disagree": 0}}, "PBE0-D3(BJ) against ωB97M-V": {"on_each_member's_sign": {"agree": 3, "disagree": 0}, "on_each_pair's_order": {"agree": 3, "disagree": 0}, "mean_difference": 0.147, "mean_absolute_difference_as_percent_of_the_mean_size": 11.8, "mean_absolute_difference_in_changes_between_members_as_percent_of_their_mean_size": 8.3}, "r²SCAN-D4 against ωB97M-V": {"on_each_member's_sign": {"agree": 3, "disagree": 0}, "on_each_pair's_order": {"agree": 3, "disagree": 0}, "mean_difference": 0.163, "mean_absolute_difference_as_percent_of_the_mean_size": 13.1, "mean_absolute_difference_in_changes_between_members_as_percent_of_their_mean_size": 4.8}, "B2GP-PLYP-D3(BJ) against ωB97M-V": {"on_each_member's_sign": {"agree": 3, "disagree": 0}, "on_each_pair's_order": {"agree": 3, "disagree": 0}, "mean_difference": 0.07, "mean_absolute_difference_as_percent_of_the_mean_size": 5.6, "mean_absolute_difference_in_changes_between_members_as_percent_of_their_mean_size": 5.7}, "CCSD(T) against ωB97M-V": {"on_each_member's_sign": {"agree": 3, "disagree": 0}, "on_each_pair's_order": {"agree": 3, "disagree": 0}, "mean_difference": 0.187, "mean_absolute_difference_as_percent_of_the_mean_size": 15.0, "mean_absolute_difference_in_changes_between_members_as_percent_of_their_mean_size": 8.7}}}]}